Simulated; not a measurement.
{"formula": "SrUO4", "space_group": "Pbcm", "property": "refractive index and optical absorption", "method": {"name": "r²SCAN by independent particles, moved to HSE06's gap, without excitons, local fields, phonons or spin–orbit coupling", "program": "dft", "known_error": "In our tests on 54 crystals with direct gaps over 1.2 eV, it missed the refractive index measured below the gap by 3% on average, while Abbe numbers were about a quarter too high, and absorption near the edge was often only half the measured."}, "notes": ["The onsets share the error of HSE06's gap. In our three tests on gaps that end in an empty f level, HSE06 without spin–orbit coupling lay 0 to 1.1 eV above the measured optical gap.", "Coordinates of k are in the reciprocal axes of the conventional cell.", "The remaining notes are on the crystal's structure and ground state.", "A real form can lie above another if it is made at high pressure or temperature. DFT can also misrank two forms, as r²SCAN puts rutile above anatase, and hcp Co above bcc.", "Where empty 5f levels set the gap, that in r²SCAN can be far narrower than a hybrid functional's, and we haven't tested it against measurement.", "With spin–orbit coupling a gap in r²SCAN is usually too narrow, so it needn't be nearer the real one than the gap without."], "caution": "Some of these results are doubtful; see the notes after them.", "values": {"refractive_index_at_long_wavelengths": 2.01, "electronic_permittivity": 4.04, "refractive_index_at_589_nm": 2.06, "refractive_index_at_589_nm_by_polarisation": {"along a": 2.08, "along b": 2.04, "along c": 2.05}, "birefringence_at_long_wavelengths": 0.054, "birefringence_at_589_nm": 0.043, "abbe_number": 29, "onset_of_direct_absorption_at_1_per_μm_eV": 4.37, "onset_above_band_gap_eV": 0.33, "onset_of_direct_absorption_at_10_per_μm_eV": 4.77, "direct_absorption_at_589_nm_per_μm": 0, "efficiency_of_an_ideal_solar_cell_0.5_μm_thick_by_direct_absorption_percent": 0.0}, "structure": {"cell": {"a": 5.515, "b": 7.978, "c": 8.148}, "sites": [["Sr", "4d", 0.4773, 0.1989, 0.25], ["U", "4a", 0, 0, 0], ["O", "4c", 0.1717, 0.25, 0], ["O", "4d", 0.1373, 0.5335, 0.25], ["O", "8e", 0.3009, 0.5808, 0.5798]], "relaxed_in": "r²SCAN", "starting_structure": "a calculated one from the Materials Project"}, "ground_state": {"method": "r²SCAN", "program": "dft", "energy_above_hull_meV_per_atom": 19, "magnetic_order": "none"}, "notes_on_the_results": {"notes": ["Every transition is moved up by 1.70 eV, which makes the least direct gap 4.04 eV, as in HSE06. That is also its band gap.", "The transition across r²SCAN's least direct gap, at the zone-boundary point k = (0.5, 0, 0), is forbidden or nearly so: its Kane energy 2|p|²/m is under 0.01 eV. No transition at that point up to 3.0 eV higher has a mean Kane energy of 1 eV.", "Direct absorption that is under 1 per μm, but can still matter in a thick piece, begins at the least direct gap of 4.04 eV.", "Some polarisation reaches 1 per μm at 4.30 eV, and at 4.49 eV all of them do, a spread of 0.19 eV. By axis, it is first reached at 4.30 eV along a, 4.46 eV along b and 4.49 eV along c. In between, the strongest absorption falls back to 1.5 per μm, at 4.48 eV.", "Up to 11 eV, the mean ε₂, smoothed by 0.1 eV, has peaks of 3.4 at 5.4 eV and 3.7 at 7.9 eV.", "With an empty 5f shell, the real absorption can begin far under HSE06's gap. UO₃'s begins about 1 eV under it (Wei et al., Chem. Sci. 16, 6744, 2025), and uranyl salts absorb from 2.5 eV (Skrodzki et al., Sci. Rep. 8, 11629, 2018), though our HSE06 gives UO₂F₂ a gap of 5.0 eV. If p, d or f levels of uranium form a band edge, spin–orbit coupling mixes them, which can brighten a weak or forbidden transition, though not one that parity forbids, and can shrink the spread between polarisations. r²SCAN misplaces the f levels of uranium, so the transitions from or to them are unreliable.", "Spin–orbit coupling, which is left out, narrows the least direct gap by 0.57 eV, and may move the onsets by as much.", "The remaining notes are on the crystal's structure and ground state.", "The crystal lies 19 meV per atom above another structure of this formula, one from the Materials Project in space group R-3m."]}, "run_times": {"this_property": ["HSE06 single point with band energies (24 atoms, 36 k-points, bands at 6 k-points): 4.1 min on 16 vCPUs (AMD EPYC).", "r²SCAN single point with independent-particle optics (24 atoms, 48 k-points, 24-point k-mesh for the optics, 240 bands, k·p interpolation between the k-points): 2.5 min on 4 vCPUs (AMD EPYC).", "r²SCAN single point with independent-particle optics (24 atoms, 48 k-points, 1 k-point for the optics, 103 empty bands): 35 s on 4 vCPUs (AMD EPYC).", "Together these used 78 vCPU-minutes."]}}